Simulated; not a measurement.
{"formula": "Sr2CaWO6", "space_group": "P2_1/c", "property": "the gap in a hybrid made for molecules, with unscreened exchange at long range", "method": {"name": "a long-range corrected hybrid, starting from the crystal as relaxed in r²SCAN", "program": "dft", "settings": {"hybrid": "LC-wPBE"}, "run_in": "LC-ωPBE", "as_run": ["The DFT code calculated the crystal as relaxed in r²SCAN, with no atom moved, in LC-ωPBE, which has no exact exchange at short range and 100% at long range, on PBE."], "in_general": "CAM-B3LYP (Yanai et al., 2004) and LC-ωPBE (Vydrov and Scuseria, 2006) lack a crystal's screening. Spin–orbit coupling and zero-point motion are left out. Allowing for those, in our tests CAM-B3LYP's gaps were 1 to 3 eV too wide in semiconductors and main-group oxides, and LC-ωPBE's 4 to 5, reaching 5 and 7 with partly filled d shells. CAM-B3LYP was within about 1 eV in alkali halides and alkaline-earth fluorides. The DFT code gives the levels and the moments. Our own scripts find the band edges, taking levels between the k-mesh's points from a like hybrid of shorter range."}, "notes": ["The DFT code calculated the crystal as relaxed in r²SCAN, with no atom moved, in LC-ωPBE, which has no exact exchange at short range and 100% at long range, on PBE."], "values": {"band_gap_by_LC-ωPBE_in_eV": 10.13}, "structure": {"cell": {"a": 5.759, "b": 5.876, "c": 10.026, "beta": 125.22}, "sites": [["Sr", "4e", 0.2391, 0.0426, 0.7485], ["Ca", "2a", 0, 0, 0], ["W", "2d", 0.5, 0, 0.5], ["O", "4e", 0.1918, 0.1874, 0.4602], ["O", "4e", 0.2691, 0.7325, 0.4524], ["O", "4e", 0.3557, 0.0271, 0.2733]], "relaxed_in": "r²SCAN", "starting_structure": "a measured one from the Crystallography Open Database"}, "notes_on_the_results": {"notes": ["Band gap (LC-ωPBE): 10.13 eV, indirect, from a point near k = (0.37, 0, −0.64) to Γ. The least direct gap is 10.21 eV, at Γ. r²SCAN's own gap is 3.59 eV, from a point near k = (0.02, 0.37, 0.22) to Γ, and its least direct gap is 3.63 eV. Here k is in the reciprocal axes of the conventional cell."]}, "run_times": {"this_calculation": ["LC-ωPBE single point (20 atoms, 24 k-points): 36 s on 16 vCPUs (AMD EPYC).", "The DFT code, double-range-separated hybrid single point with band energies (20 atoms, 24 k-points, bands at 8 k-points): 95 s on 16 vCPUs (AMD EPYC).", "Together these used 35 vCPU-minutes."]}}